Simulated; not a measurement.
{"formula": "YBiOS2", "space_group": "P4/nmm", "property": "refractive index and optical absorption", "method": {"name": "r²SCAN+rVV10 by independent particles, moved to HSE06's gap, without excitons, local fields, phonons or spin–orbit coupling", "program": "dft", "known_error": "In our test on PbTe, whose gap spin–orbit coupling nearly closes, this method falsely made it a solar cell of 28% efficiency."}, "notes": ["Local fields would lower the index and the absorption most for light polarised perpendicular to its layers. In our tests on four layered semiconductors, that index less the one within the layers was 0.2 to 0.6 too high, so a large birefringence may be half the real one, and a small one many times too small or of the wrong sign. If p, d or f levels of Bi form a band edge, spin–orbit coupling mixes them, which can shrink the spread between polarisations.", "The onsets share the error of HSE06's gap. In our tests on 56 compounds of Tl, Pb or Bi, HSE06 without spin–orbit coupling missed the measured gap by 0.5 eV on average, and was usually too wide.", "Coordinates of k are in the reciprocal axes of the conventional cell.", "The remaining notes are on the crystal's structure and ground state.", "The ground state's two gaps alone don't show whether spin–orbit coupling has inverted the bands.", "Without spin–orbit coupling, the gap in r²SCAN+rVV10 of a compound of Pb, Bi or Po can be far wider than the real one, as it is in PbTe and Bi₂Te₃.", "With spin–orbit coupling a gap in r²SCAN+rVV10 is usually too narrow, unless the bands are inverted, so it needn't be nearer the real one than the gap without."], "caution": "Some of these results are doubtful; see the notes after them.", "values": {"refractive_index_at_long_wavelengths": 3.41, "electronic_permittivity": 11.8, "refractive_index_at_589_nm": 3.96, "refractive_index_at_589_nm_by_polarisation": {"across c": 4.44, "along c": 3.01}, "birefringence_at_long_wavelengths": 1.038, "birefringence_at_589_nm": 1.436, "abbe_number": null, "onset_of_direct_absorption_at_1_per_μm_eV": 1.1, "onset_above_band_gap_eV": 0.0, "onset_of_direct_absorption_at_10_per_μm_eV": 1.66, "direct_absorption_at_589_nm_per_μm": 29, "efficiency_of_an_ideal_solar_cell_0.5_μm_thick_by_direct_absorption_percent": 32.7}, "structure": {"origin_choice": 2, "cell": {"a": 3.903, "c": 13.933}, "sites": [["Y", "2c", 0.25, 0.25, 0.0796], ["Bi", "2c", 0.25, 0.25, 0.6363], ["O", "2a", 0.75, 0.25, 0], ["S", "2c", 0.25, 0.25, 0.3933], ["S", "2c", 0.25, 0.25, 0.8164]], "relaxed_in": "r²SCAN+rVV10", "starting_structure": "a calculated one from the Open Quantum Materials Database"}, "ground_state": {"method": "r²SCAN+rVV10", "program": "dft", "energy_above_hull_meV_per_atom": 56, "magnetic_order": "none"}, "notes_on_the_results": {"notes": ["Spin–orbit coupling takes much of HSE06's gap, so this spectrum, which lacks it, may be far from the real one.", "Every transition is moved up by 0.19 eV, which makes the least direct gap 1.10 eV, as in HSE06. That is also its band gap.", "The transition across r²SCAN+rVV10's least direct gap, at a point near k = (0.48, 0, 0), is allowed: its Kane energy 2|p|²/m is 2.15 eV, as a mean over polarisations (3.2 across c and 0.00 along c).", "Some polarisation reaches 1 per μm at 1.10 eV, and at 2.25 eV all of them do, a spread of 1.15 eV. By axis, it is first reached at 1.10 eV across c and 2.25 eV along c.", "Up to 8 eV, the mean ε₂, smoothed, has peaks of 16 at 2.4 eV, 9.2 at 4.8 eV and 6.9 at 6.2 eV.", "Light of 589 nm lies above the direct gap, so the index there is the real part of a complex one, which we haven't tested and which can change fast with the wavelength. The mean index doesn't rise from 656 nm to 486, where it is 4.05 and 3.31, so it has no Abbe number.", "The mean indices, the absorption, its onsets and the efficiency are from n and k averaged over the three principal polarisations, whose permittivities are the eigenvalues of the complex tensor. The electronic permittivity is the mean of those eigenvalues in the static limit, and so needn't be the mean index squared. At 589 nm the three polarisations have indices of 3.01, 4.44 and 4.44, and coefficients 4πk/λ of 0.65, 43 and 43 per μm. Where the polarisations differ much, a real film or powder can be far from their mean, depending on its grains' size and orientation.", "Sunlight (AM1.5G) offers 44.2 mA/cm² above the band gap of 1.10 eV, of which a film 500 nm thick on a mirror, with no reflection at its front, absorbs 43.8. With only the radiative loss of a perfect absorber with that gap, a film's efficiency would be 32.7%.", "Spin–orbit coupling, which is left out, narrows the least direct gap by 0.61 eV, and may move the onsets by as much. A solar cell's efficiency could be far from this one.", "Spin–orbit coupling may invert these bands, which would make this spectrum's edge false."]}, "run_times": {"this_property": ["HSE06 single point with band energies (10 atoms, 98 k-points, bands at 3 k-points): 48 s on 16 vCPUs (Intel Xeon).", "r²SCAN+rVV10 single point with independent-particle optics, 2 runs (10 atoms, 72 k-points): 15 s (1 k-point for the optics, 25 empty bands) and 90 s (51 empty bands) on 4 vCPUs (AMD EPYC).", "Together these used 20 vCPU-minutes."]}}